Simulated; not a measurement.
{"title": "GeH₃SiH₃(g) → GeH₂SiH₃* + H*, at the two atoms of one dimer (bare Si and bare Si) on Si(001)-2×1", "sort": "dissociative adsorption", "process": "epitaxy on Si from the vapour, or its doping, pretreatment or contamination", "equation": "GeH₃SiH₃(g) → GeH₂SiH₃* + H*", "surface": "Si(001)-2×1: rows of dimers, eight to a cell. It is clean. The site is the two atoms of one dimer (Si and Si), which are bare. In the equation, * marks a group on the surface.", "molecules": ["germylsilane"], "series": [{"series": "dissociative adsorption, as the reaction changes (crystal: Si; face: (001)-2×1; cover of the other sites: none; at the two atoms of one dimer (bare Si and bare Si))", "what_changes": "the reaction", "here": "GeH₃SiH₃(g) → GeH₂SiH₃* + H*"}, {"series": "dissociative adsorption, as the crystal changes (reaction: GeH₃SiH₃(g) → GeH₂SiH₃* + H*; face: (001)-2×1; cover of the other sites: none; site: the two atoms of one dimer)", "what_changes": "the crystal", "here": "Si, at the two atoms of one dimer (bare Si and bare Si)"}, {"series": "dissociative adsorption, as the face changes (reaction: GeH₃SiH₃(g) → GeH₂SiH₃* + H*; crystal: Si; cover of the other sites: none)", "what_changes": "the face", "here": "(001)-2×1, at the two atoms of one dimer (bare Si and bare Si)"}, {"series": "dissociative adsorption, as the cover of the other sites changes (reaction: GeH₃SiH₃(g) → GeH₂SiH₃* + H*; crystal: Si; face: (001)-2×1; at the two atoms of one dimer (bare Si and bare Si))", "what_changes": "the cover of the other sites", "here": "none"}, {"series": "dissociative adsorption, as the site changes (reaction: GeH₃SiH₃(g) → GeH₂SiH₃* + H*; crystal: Si; face: (001)-2×1; cover of the other sites: none)", "what_changes": "the site", "here": "at the two atoms of one dimer (bare Si and bare Si)"}], "method": {"slab": "The slab has 7 atomic layers, and was built at the bulk's r²SCAN+rVV10 lattice constants. Its lowest two layers are held, as is the underside's ending of H. The top's reconstruction and cover were chosen, and weren't tested against others. For this record DFT relaxed all but the 64 held atoms of the slab's 144 (Si₁₁₂H₃₂), in a periodic cell of 15.37 by 15.37 Å at 90° (2.36 nm²) that is 27.5 Å high. Any DFT that went into making the slab beforehand, as for its lattice constants, was done in our DFT code, another plane-wave PAW code.", "dft": "Plane-wave PAW DFT in VASP 6.6.1, with a cutoff of 500 eV, the single k-point (0.25, 0.25), Gaussian smearing of 0.02 eV and a dipole correction. Each gas is one molecule in a box, at the same cutoff. The PAW datasets are VASP's Ge_d, H_GW and Si, whose projectors are applied in real space on slabs. Structures were converged on r²SCAN+rVV10's own forces, to 0.03 eV/Å unless a doubt says otherwise, by our optimiser, in which a learned potential only chooses the next point. Each energy is then a single point from a fresh start, with its total moment held at a whole number. Where a closed shell on a slab had orbitals that polarise easily, or a narrow gap, a start with opposed moments was tried too, and a triplet if that won, if the gap was narrow or, in r²SCAN+rVV10, if one atom had filled and empty levels close together. A molecule with a small gap was tried at other total moments. Other methods began from r²SCAN+rVV10's moments, and on a slab kept an open shell's total. The lowest state is given, and that search can miss a lower one. The values in HSE06-D3(BJ), rev-vdW-DF2 and RPBE are such single points on r²SCAN+rVV10's structures, and not those methods' own minima or saddles. RPBE has no dispersion term, so can put a state that dispersion binds, as it does a large adsorbed molecule, far too high. Short launches in RPBE start each run, seed its spins, and print the charges of r²SCAN+rVV10's orbitals, which they then hold still. Their energies and forces, of which VASP can warn, aren't used.", "search": "Paths were searched with the potential PET-MAD (PET-MAD-S 1.6, learned from r²SCAN without spin), with D3(BJ) added. From 2 choices of reacting atoms it relaxed 222 poses with the bonds half made, tried to climb from 35 of them to saddles, and drove the bonds from 20 other starts, and found 9 paths, repeats included. Some of those tries were on this slab with its other bare atoms of group IV capped by H, since the potential can let them catch the fragments. A saddle from there was only a first guess on the bare slab. 4 of the lowest paths were then tried in DFT. The record gives one that runs downhill from the gas if there is one, and otherwise the lowest, preferring those without side reactions. Each saddle has a negative curvature in DFT, and was followed down on both sides. A lower path, or another reaction altogether, may exist. Any barrier between the gas and the path's start wasn't searched for in DFT.", "zero_point_terms": "They are harmonic, from the vibrations of 14 atoms at and around the reacting bonds, with all the others held. Each is for r²SCAN+rVV10's own states, and needn't suit a method whose value is between others. DFT's are from central differences of 0.03 Å, which soften the turning of an X–H, so that a free H₂'s or HF's reads up to about 200i cm⁻¹. "}, "known_errors": ["This sort of step missed our check against measurements. Against 3 measured activation energies of hydrides' and HCl's sticking on Si(001) and Ge(001), with zero-point terms added and the lowest of our mechanisms for each, r²SCAN+rVV10 was off by 0.33 eV on average (98% of their mean size), and too low in each. On the same structures the error was 0.26 eV (77%) in HSE06-D3(BJ), 0.21 eV (62%) in rev-vdW-DF2, 0.19 eV (57%) in RPBE. An apparent activation energy of sticking is only a rough measure of the saddle's energy from the gas. These checks, and any counts of repeated searches, are from calculations in our DFT code, another code. On our DFT code's structures for 81 cases, VASP's barriers and energies differed from that code's by a mean 0.016 eV in r²SCAN+rVV10 (1.4% of their mean size), by 0.009 eV or less in HSE06-D3(BJ) and RPBE (under 1%), and by 0.031 eV in rev-vdW-DF2 (3%). In the 38 quickest of 64 cases that were repeated whole, r²SCAN+rVV10's values differed by a median 0.013 eV (1%). But three of those searches ended with another path or site, and had values up to fourfold, or 1.5 eV, apart.", "In 94 random steps of this kind, a second search with two to four times the tries found a path more than 0.1 eV lower, or one with no barrier, in 6, where barriers averaged 1.0 eV. Six slower ones hadn't ended, and neither search can find a mechanism that wasn't among its routes.", "In our DFT code, a finer k-mesh moved barriers and reaction energies by under 0.01 eV on average (under 1%), and by 0.17 eV at most.", "Energies are electronic ones, extrapolated to no smearing, with no zero-point, thermal or entropy terms and no spin–orbit coupling. They hold for this slab and coverage, and the slab's size wasn't varied for this case."], "reacting_bonds": {"site_and_mechanism": "GeH₂SiH₃ goes to a surface Si atom and H to the other", "bonds_to_form": ["Ge145–Si11", "H150–Si12"], "bonds_to_break": ["Ge145–H150"]}, "outcome": "One saddle was found on the path.", "values": [{"quantity": "barrier", "definition": "The energy of the saddle less that of the adsorbed complex. The path itself starts 0.09 eV above the latter, and no barrier between those two was calculated.", "eV": {"r²SCAN+rVV10": 0.27, "HSE06-D3(BJ)": 0.32, "rev-vdW-DF2": 0.31, "RPBE": 0.13}, "agreement": "The slab's 3 methods with dispersion span 0.05 eV, or 19% of r²SCAN+rVV10's value.", "zero_point_term_to_add_eV": {"r²SCAN+rVV10": -0.02}}, {"quantity": "saddle's energy from the gas", "definition": "The energy of the saddle less that of the reactants apart. It's negative where the saddle lies below the gas's level.", "eV": {"r²SCAN+rVV10": -0.47, "HSE06-D3(BJ)": -0.6, "rev-vdW-DF2": -0.41, "RPBE": 0.2}, "agreement": "The slab's 3 methods with dispersion agree on the sign, and span 0.19 eV, or 40% of r²SCAN+rVV10's value. RPBE, without dispersion, has the opposite sign to r²SCAN+rVV10.", "zero_point_term_to_add_eV": {"r²SCAN+rVV10": 0.0}}, {"quantity": "reverse barrier", "definition": "The energy of the saddle less that of the path's end.", "eV": {"r²SCAN+rVV10": 2.24, "HSE06-D3(BJ)": 2.23, "rev-vdW-DF2": 2.08, "RPBE": 1.94}, "agreement": "The slab's 3 methods with dispersion span 0.16 eV, or 7% of r²SCAN+rVV10's value.", "zero_point_term_to_add_eV": {"r²SCAN+rVV10": -0.03}}, {"quantity": "largest rise", "definition": "Each method's own largest rise from one state to a later one, between the reactants and the products, among the states that it calculated. In r²SCAN+rVV10 it's from the adsorbed complex to the saddle.", "eV": {"r²SCAN+rVV10": 0.27, "HSE06-D3(BJ)": 0.32, "rev-vdW-DF2": 0.31, "RPBE": 0.2}, "agreement": "The slab's 3 methods with dispersion span 0.05 eV, or 19% of r²SCAN+rVV10's value.", "zero_point_term_to_add_eV": {"r²SCAN+rVV10": -0.02}}, {"quantity": "adsorption energy", "definition": "The energy of the adsorbed complex less that of the reactants apart. It's negative where the gas binds, before it reacts. Only places near the reacting sites were searched.", "eV": {"r²SCAN+rVV10": -0.74, "HSE06-D3(BJ)": -0.91, "rev-vdW-DF2": -0.71, "RPBE": 0.06}, "agreement": "The slab's 3 methods with dispersion agree on the sign, and span 0.20 eV, or 27% of r²SCAN+rVV10's value. RPBE, without dispersion, has the opposite sign to r²SCAN+rVV10.", "zero_point_term_to_add_eV": {"r²SCAN+rVV10": 0.01}}, {"quantity": "reaction energy", "definition": "The energy of the path's end less that of the reactants apart. It's negative where the step releases energy. The product is the minimum in which this path ends, and may not be the lowest.", "eV": {"r²SCAN+rVV10": -2.71, "HSE06-D3(BJ)": -2.83, "rev-vdW-DF2": -2.48, "RPBE": -1.74}, "agreement": "The slab's 3 methods with dispersion agree on the sign, and span 0.35 eV, or 13% of r²SCAN+rVV10's value. RPBE, without dispersion, has the same sign as r²SCAN+rVV10.", "zero_point_term_to_add_eV": {"r²SCAN+rVV10": 0.03}}], "rate_constants": {"about": "log₁₀ of rates in s⁻¹ over one saddle at one site, by harmonic transition-state theory. Each takes its method's energies, and r²SCAN+rVV10's quantum vibrations of the atoms that the zero-point terms cover, with those under 50 cm⁻¹ raised to that. The spread is that of the methods with dispersion. It isn't the whole error, since tunnelling, other paths, anharmonic motion and the other atoms' entropy are left out. None is given where a barrier is too low for the theory, or from a molecule that the method binds by under 3kT. They haven't been checked against measurements, and aren't rates of growth or etching.", "tables": [{"of": "From the gas over the saddle. It's for a free site and an ideal gas at 1 Torr, and holds while adsorbed molecules mostly desorb again. None is given where they would mostly fill the site.", "rates": [{"celsius": 400, "log10_per_second": {"r²SCAN+rVV10": 4.4, "HSE06-D3(BJ)": null, "rev-vdW-DF2": 3.9, "RPBE": -0.6}}, {"celsius": 600, "log10_per_second": {"r²SCAN+rVV10": 3.7, "HSE06-D3(BJ)": 4.5, "rev-vdW-DF2": 3.4, "RPBE": -0.1}, "spread_in_decades": 1.1}, {"celsius": 800, "log10_per_second": {"r²SCAN+rVV10": 3.4, "HSE06-D3(BJ)": 4.0, "rev-vdW-DF2": 3.1, "RPBE": 0.3}, "spread_in_decades": 0.9}, {"celsius": 1000, "log10_per_second": {"r²SCAN+rVV10": 3.2, "HSE06-D3(BJ)": 3.7, "rev-vdW-DF2": 2.9, "RPBE": 0.5}, "spread_in_decades": 0.8}]}, {"of": "From the adsorbed complex over the saddle. The molecule can desorb instead, so this doesn't rank gases by how readily they react.", "rates": [{"celsius": 400, "log10_per_second": {"r²SCAN+rVV10": 10.5, "HSE06-D3(BJ)": 10.2, "rev-vdW-DF2": 10.2, "RPBE": null}, "spread_in_decades": 0.3}, {"celsius": 600, "log10_per_second": {"r²SCAN+rVV10": 11.0, "HSE06-D3(BJ)": 10.7, "rev-vdW-DF2": 10.7, "RPBE": null}, "spread_in_decades": 0.3}, {"celsius": 800, "log10_per_second": {"r²SCAN+rVV10": 11.2, "HSE06-D3(BJ)": 11.0, "rev-vdW-DF2": 11.1, "RPBE": null}, "spread_in_decades": 0.2}, {"celsius": 1000, "log10_per_second": {"r²SCAN+rVV10": 11.4, "HSE06-D3(BJ)": 11.2, "rev-vdW-DF2": 11.3, "RPBE": null}, "spread_in_decades": 0.2}]}, {"of": "Backwards from the path's end over the saddle.", "rates": [{"celsius": 400, "log10_per_second": {"r²SCAN+rVV10": -3.4, "HSE06-D3(BJ)": -3.3, "rev-vdW-DF2": -2.1, "RPBE": -1.1}, "spread_in_decades": 1.3}, {"celsius": 600, "log10_per_second": {"r²SCAN+rVV10": 0.5, "HSE06-D3(BJ)": 0.5, "rev-vdW-DF2": 1.4, "RPBE": 2.2}, "spread_in_decades": 0.9}, {"celsius": 800, "log10_per_second": {"r²SCAN+rVV10": 2.9, "HSE06-D3(BJ)": 2.9, "rev-vdW-DF2": 3.6, "RPBE": 4.3}, "spread_in_decades": 0.7}, {"celsius": 1000, "log10_per_second": {"r²SCAN+rVV10": 4.5, "HSE06-D3(BJ)": 4.6, "rev-vdW-DF2": 5.2, "RPBE": 5.7}, "spread_in_decades": 0.7}]}]}, "notes": ["HSE06-D3(BJ)'s exact exchange is on VASP's coarser grid (PRECFOCK = Fast). "], "states": {"about": "All of these are r²SCAN+rVV10's, unless a key names another method. An atom's number is its place in the cell, and a bonded neighbour is any atom within about 1.3 times the sum of the covalent radii, which at a saddle can be a mere contact. Energies count from the surface before the step, with any arriving gas far away. An imaginary wavenumber is from DFT's curvature along a direction that the optimiser's model gave, so its size is roughly a lower limit. Stiff vibrations are the harmonic ones above 1300 cm⁻¹, of the atoms around the reacting bonds alone. A slab's gap and edges are those of the whole thin slab at its k-points, surface states and underside included, so they aren't the material's own. Those points omit Γ, so they can overstate even the slab's gap, and serve only to compare states. Where a molecule has no bound empty level, its LUMO is a state of its box. The dipole is the whole cell's, and is positive where its positive end is on top. Bader's charges are left out where their basins were doubtful, and on a slab with covalent bonds between like atoms, where their signs can mislead. Hirshfeld's are on another scale, and are usually several times smaller. ", "in_order": [{"state": "the surface before the step", "is": "a minimum", "bonded_neighbours_Å": {"Si11": "Si12 2.34, Si23 2.39, Si27 2.39", "Si12": "Si24 2.33, Si28 2.33, Si11 2.34"}, "hirshfeld_charges_e": {"Si11": -0.08, "Si12": 0.1}, "gap_eV": {"r²SCAN+rVV10": 0.58, "HSE06-D3(BJ)": 0.94}, "band_edges_from_the_vacuum_eV": {"r²SCAN+rVV10": {"highest_filled": -5.35, "lowest_empty": -4.77}, "HSE06-D3(BJ)": {"highest_filled": -5.5, "lowest_empty": -4.56}}, "dipole_e_Å": -0.33}, {"state": "the arriving gas", "is": "a molecule of GeSiH₆", "lengths_Å": {"Ge145–H150": 1.53}, "stiff_vibrations_per_cm": [2130, 2144, 2145, 2215, 2228, 2229], "bonded_neighbours_Å": {"H150": "Ge145 1.53"}, "hirshfeld_charges_e": {"Ge145": 0.18, "H150": -0.06}, "homo_lumo_gap_eV": {"r²SCAN+rVV10": 7.08, "HSE06-D3(BJ)": 7.29}}, {"state": "the adsorbed complex", "is": "a minimum off the path, the lowest that was found with the gas whole, which may lie at another site", "energy_eV": -0.74, "lengths_Å": {"Ge145–H150": 1.62, "H150–Si12": 1.75, "Ge145–Si12": 3.17}, "stiff_vibrations_per_cm": [1725, 2129, 2165, 2210, 2234, 2237], "bonded_neighbours_Å": {"Si12": "H150 1.75, Si24 2.35, Si28 2.35, Si11 2.41", "H150": "Ge145 1.62, Si12 1.75"}, "hirshfeld_charges_e": {"Si12": 0.09, "Ge145": 0.25, "H150": -0.06}, "gap_eV": {"r²SCAN+rVV10": 0.59, "HSE06-D3(BJ)": 0.96}, "dipole_e_Å": 0.1}, {"state": "the path's start", "is": "a minimum", "energy_eV": -0.65, "lengths_Å": {"Ge145–Si11": 3.61, "H150–Si12": 1.72, "Ge145–H150": 1.64}}, {"state": "the saddle", "is": "a saddle", "energy_eV": -0.47, "lengths_Å": {"Ge145–Si11": 3.01, "H150–Si12": 1.58, "Ge145–H150": 1.85}, "angles_deg": {"H150–Ge145–Si11": 74, "Ge145–H150–Si12": 122}, "stiff_vibrations_per_cm": [1728, 2049, 2148, 2173, 2183, 2236], "bonded_neighbours_Å": {"Si11": "Si23 2.37, Si27 2.37, Si12 2.40", "Si12": "H150 1.58, Si24 2.35, Si28 2.36, Si11 2.40", "H150": "Si12 1.58, Ge145 1.85"}, "hirshfeld_charges_e": {"Si11": -0.06, "Si12": 0.06, "Ge145": 0.24, "H150": -0.06}, "gap_eV": {"r²SCAN+rVV10": 0.62, "HSE06-D3(BJ)": 0.98}, "dipole_e_Å": 0.1}, {"state": "the path's end", "is": "a minimum", "energy_eV": -2.71, "lengths_Å": {"Ge145–Si11": 2.38, "H150–Si12": 1.49, "Ge145–H150": 4.06}, "stiff_vibrations_per_cm": [1812, 2086, 2109, 2158, 2208, 2229], "bonded_neighbours_Å": {"Si11": "Si27 2.35, Si23 2.36, Si12 2.42, Ge145 2.38", "Si12": "H150 1.49, Si28 2.37, Si24 2.37, Si11 2.42", "H150": "Si12 1.49"}, "hirshfeld_charges_e": {"Si11": 0.02, "Si12": 0.07, "Ge145": 0.12, "H150": -0.07}, "gap_eV": {"r²SCAN+rVV10": 0.69, "HSE06-D3(BJ)": 1.06}, "dipole_e_Å": -0.02}]}, "structures": {"about": "Positions in Å of the reacting groups and the atoms that hold them, with the vacuum along +z. The slab is periodic in its plane, so two bonded atoms may be printed a cell apart. The minima and saddles are r²SCAN+rVV10's."}, "run_times": ["relaxations with the learned potential PET-MAD and D3(BJ) (144 atoms): 48 s on 8 vCPUs (AMD EPYC).", "r²SCAN+rVV10 relaxation in VASP, with the learned potential PET-MAD choosing the steps, 5 runs (144 to 152 atoms): 725 to 1,791 s each on 32 vCPUs (AMD EPYC).", "r²SCAN+rVV10 single point in VASP, after a rough start in RPBE, 8 runs (144 to 152 atoms): 917 to 3,634 s each on 32 vCPUs (AMD EPYC, Intel Xeon).", "search for the step's paths with the learned potential PET-MAD and D3(BJ), 2 runs (152 to 166 atoms): 2,931 to 4,107 s each on 16 vCPUs (AMD EPYC, Intel Xeon).", "r²SCAN+rVV10 relaxation of a molecule in VASP, with the learned potential PET-MAD choosing the steps (8 atoms): 494 s on 8 vCPUs (Intel Xeon).", "r²SCAN+rVV10 single point of a molecule in VASP, after a rough start in RPBE (8 atoms): 116 s on 8 vCPUs (Intel Xeon).", "r²SCAN+rVV10 search for saddles and their ends in VASP, with the learned potential PET-MAD choosing the steps (152 atoms): 11,729 s on 32 vCPUs (Intel Xeon).", "rev-vdW-DF2 single point of a molecule in VASP, after a rough start in RPBE (8 atoms): 48 s on 8 vCPUs (AMD EPYC).", "RPBE single point of a molecule in VASP, after a rough start in RPBE (8 atoms): 29 s on 8 vCPUs (Intel Xeon).", "HSE06-D3(BJ) single point of a molecule in VASP, after a rough start in RPBE (8 atoms): 38 s on 8 vCPUs (Intel Xeon).", "rev-vdW-DF2 single point in VASP, after a rough start in RPBE, 4 runs (144 to 152 atoms): 426 to 862 s each on 16 vCPUs (AMD EPYC).", "RPBE single point in VASP, after a rough start in RPBE, 4 runs (144 to 152 atoms): 305 to 613 s each on 16 vCPUs (AMD EPYC).", "HSE06-D3(BJ) single point in VASP, after a rough start in RPBE, 4 runs (144 to 152 atoms): 1,220 to 3,700 s each on 32 vCPUs (AMD EPYC).", "r²SCAN+rVV10 force constants by finite differences in VASP, 4 runs (144 to 152 atoms): 6,040 to 16,380 s each on 32 vCPUs (AMD EPYC, Intel Xeon).", "r²SCAN+rVV10 force constants by finite differences in VASP (8 atoms): 1,633 s on 8 vCPUs (Intel Xeon)."]}